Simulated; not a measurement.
{"formula": "Ti6NbZn5", "space_group": "Cmmm", "property": "surface energy and work function", "of": {"face": "(0 2 1)", "termination": "half a plane of Zn, with Ti at 0.38 Å and Zn at 0.81 Å beneath it as cut"}, "method": {"name": "r²SCAN on a slab", "program": "dft"}, "notes": ["The cut leaves half of one plane on each side, and a face that ends in a whole plane can have very different values.", "The cut breaks 29.2 Ti–Zn (2.73 to 2.77 Å), 17.0 Ti–Ti (3.11 to 3.17 Å), 9.7 Zn–Zn (3.14 to 3.17 Å), 4.9 Ti–Nb (2.73 Å) and 2.4 Nb–Zn (3.14 Å) bonds per nm², for the two new faces together.", "The slab is bare and stoichiometric. A learned potential (PET-OMat) chose its cut and starting positions, from which r²SCAN relaxed it."], "caution": "Some of these results are doubtful; see the notes after them.", "values": {"surface_energy_J_per_m2": null, "work_function_eV": null}, "structure": {"cell": {"a": 4.478, "b": 13.419, "c": 6.272}, "sites": [["Ti", "4k", 0, 0, 0.2522], ["Ti", "8n", 0, 0.3329, 0.2478], ["Nb", "2b", 0.5, 0, 0], ["Zn", "2c", 0.5, 0, 0.5], ["Zn", "4i", 0, 0.1616, 0], ["Zn", "4j", 0, 0.1675, 0.5]], "relaxed_in": "r²SCAN", "starting_structure": "a calculated one from the Alexandria database", "slab": {"atoms": 72, "thickness_A": 13.7, "surface_cell": {"a": 4.48, "b": 18.37, "gamma": 90.0}}}, "ground_state": {"method": "r²SCAN", "program": "dft", "energy_above_hull_meV_per_atom": 34, "magnetic_order": "antiferromagnetic", "kind_of_order_is_decided_in_this_method": false}, "notes_on_the_results": {"notes": ["The slab, or the cell that it's set against, may not have kept the crystal's state of spins and orbitals. So its figures are unreliable, and none is given as a value.", "The remaining notes are on the crystal's structure and ground state.", "The magnetic order is undecided, since the lowest states are too close to rank with confidence. DFT often gives a metal weak moments that the real one lacks, so this one's may not be real."], "on_the_method": {"known_error": "None applies, since it gives no value."}}, "run_times": {"this_property": ["The learned potential PET-OMat, first guess at the structure, which DFT may not use (24 atoms): 9 s on 4 vCPUs (Intel Xeon).", "The learned potential PET-OMat, screening and relaxations of candidate slabs, 3 runs (at most 96 atoms): from 69 s (1 face) to 3.0 min (9 faces) on 16 vCPUs (AMD EPYC), summing to 5.3 min.", "r²SCAN relaxation in a fixed cell, 5 runs (spin-polarised, cell with vacuum): from 59 s (48 atoms, 27 k-points, 5 steps) to 9.6 min (72 atoms, 18 k-points, 5 steps) on 16 vCPUs (AMD EPYC), summing to 23 min.", "r²SCAN single point, 8 runs (spin-polarised): from 79 s (48 atoms, 65 k-points, cell with vacuum) to 10 min (72 atoms, 39 k-points, cell with vacuum) on 16 vCPUs, summing to 27 min.", "Together these used 15 vCPU-hours.", "These runs were for 5 cuts of its faces together."]}}